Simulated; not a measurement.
{"subject": "Segregation of B as an interstitial to the coincidence interface of Si-terminated NiSi2(111) with O-terminated α-quartz SiO2(0001)", "series": ["Guests as interstitials at the coincidence interface of Si-terminated NiSi2(111) with O-terminated α-quartz SiO2(0001), in which the guest changes", "B as an interstitial at the interfaces of NiSi2 (fluorite), in which the other material or the faces that meet changes"], "method": "Plane-wave PAW r²SCAN, at a cutoff of 540 eV, with no spin–orbit coupling, zero-point energy or entropy. The periodic cell has 179 sites and one guest for every 0.88 nm² of the interface, 10.1 Å from its images. Its size is fixed, and its second interface, whose atoms are held, is 16.6 Å away across the NiSi2. The learned potential PET-MAD proposed forms at the interface from 66 starts, and from more in a second search. r²SCAN relaxed 7 of those forms, mostly the likeliest to be lowest. The perfect crystal, in a cell of 96 sites, was searched likewise. The potential also started the guest on the host's sites, with that atom pushed into a hole or onto the face, and in further holes. Forms that DFT found lower from those are included. Throughout, the perfect crystal included, the guest is an added atom. It may prefer another sort of site, which isn't compared here. A guest beside a vacancy wasn't tried, and a large one may lie lower there. Nor was it tried on the sites of the SiO2 or inside that, where it may lie lower. Relaxations ran to 0.015 eV/Å, looser than the program's default, on 4 k-points with a Gaussian smearing of 0.25 eV. Each energy is a single point on 24 k-points, at a smearing of 0.15 eV, with a search for lower electronic states, extrapolated to no smearing. In those the program solves a few k-points and interpolates to the rest, which isn't its default, and the search's trials take a coarser mesh. The other cells' meshes are about as dense. The other methods are such single points on r²SCAN's lowest structures, scaled to their own volume of NiSi2: PBEsol (510 eV, lengths × 1.0007) and RPBE (510 eV, lengths × 1.0174). Neighbours are an element's atoms up to 1.25 times as far as its nearest. A segregation energy is a form's energy less that of the guest's lowest form in the perfect crystal, so a negative one means that the interface binds it. Whether the guest would dissolve or precipitate isn't tested.", "known_errors": "In our tests on 6 cases at interfaces, twice the area moved the lowest segregation energy by 0.04 eV on average (8% of the mean size, and at most 0.11 eV), and the change in the work of separation by 0.07 eV on average (8% of the mean size, and at most 0.18 eV). Harder searches on other potentials found a form over 0.05 eV lower, in the bulk or at the interface, in none of 20 random cases, and on the faces in 4 of 20. None of those tests had a compound wire or SiO2. An added guest in a conducting compound has many forms. ", "lab_check": "Too few measurements could be compared to pass or fail our segregation energies at interfaces. Against the only one, a loosely measured enthalpy at Al's interface with Al₂O₃, r²SCAN bound the guest too weakly, by 57% of the measured size.", "clean_interface": {"method": "r²SCAN", "surface_cells_of_wire_and_partner": [7, 4], "angle_between_their_shortest_lattice_vectors_deg": 19.1, "wire_strain_percent": 0, "partner_principal_strains_percent": [2.4, 2.4], "wire_thickness_A": 16.6, "partner_thickness_A": 10.9, "wire_atoms_in_a_full_layer": 21, "wire_atoms_added_at_the_interface": 6, "wires_outer_layers": [{"atoms": 27, "spacing_from_the_partners_first_layer_A": 3.17}], "pairs_across_the_interface": {"Ni-O": {"shortest_A": 3.16}, "Ni-Si": {"shortest_A": 3.82}, "Si-O": {"shortest_A": 1.61, "within_2.12_A": {"pairs_per_nm2": 9.1, "mean_A": 1.64}}, "Si-Si": {"shortest_A": 3.04}}, "a_layer_of_the_wire": "It has 3 planes, over which its values are means. The outermost plane is 1.77 Å from the partner's first layer.", "work_of_separation_J_m2": 5.64, "parted_face": "The faces keep the interface's own arrangement or number of atoms, so they aren't both perfect.", "work_of_adhesion_against_a_perfect_face_J_m2": 4.92, "work_of_parting_one_layer_within_the_wire_J_m2": 2.64, "bonds_that_the_partners_bare_face_formed_A": {"O-O": [1.61, 1.61, 1.61, 1.62]}, "partner": "Every layer of it has distorted, by 0.22 to 0.83 Å.", "found_by": "learned potentials' searches over translations and the number of the wire's formula units, with the lowest forms relaxed in r²SCAN. The orientation and termination were chosen, and the interface was kept sharp.", "antisites": "The clean interface already has Ni on a site of the crystal's Si (4.9 Å from the plane). Sites here are named by their atoms in the clean cell. So a guest or vacancy in such an atom's place is really on the other sublattice, and its binding includes that antisite's removal, while the other element in its place restores the crystal's order."}, "doubts": ["Some of these results are doubtful; see the notes after them."], "in_the_perfect_crystal": [{"form": "interstitial", "r²SCAN": {"nearest_site_of_the_clean_cell_A": 0.77, "guest_to_neighbours_A": {"Ni": [1.9], "Si": [2.05, 2.05, 2.05, 2.06]}, "guest_Voronoi_volume_A3": 10.6, "largest_move_of_the_host_A": 1.13, "guest_Bader_charge_e": -1.67, "guest_Hirshfeld_moment_muB": 0.0}, "PBEsol": {"guest_Hirshfeld_moment_muB": 0.0}, "RPBE": {"guest_Hirshfeld_moment_muB": 0.0}}, {"form": "interstitial", "r²SCAN": {"nearest_site_of_the_clean_cell_A": 1.32, "guest_to_neighbours_A": {"Ni": [1.89], "Si": [1.92, 1.92, 2.08, 2.09]}, "guest_Voronoi_volume_A3": 10.3, "largest_move_of_the_host_A": 0.58, "guest_Bader_charge_e": -2.0, "guest_Hirshfeld_moment_muB": 0.0, "above_the_lowest_eV": 0.1}}], "at_the_interface": [{"form": "interstitial, 0.8 Å from the plane", "such_places_per_nm2": 1.14, "r²SCAN": {"nearest_site_of_the_clean_cell_A": 2.07, "guest_to_neighbours_A": {"O": [1.4]}, "guest_Voronoi_volume_A3": 11.5, "largest_move_of_the_host_A": 1.39, "guest_Bader_charge_e": 0.19, "guest_Hirshfeld_moment_muB": 0.0, "segregation_energy_eV": -3.02}, "PBEsol": {"guest_Hirshfeld_moment_muB": 0.0}, "RPBE": {"guest_Hirshfeld_moment_muB": 0.0}}, {"form": "interstitial, 1.2 Å from the plane", "such_places_per_nm2": 1.14, "r²SCAN": {"nearest_site_of_the_clean_cell_A": 1.88, "guest_to_neighbours_A": {"Si": [1.96, 2.02, 2.1], "Ni": [1.98]}, "guest_Voronoi_volume_A3": 15.4, "largest_move_of_the_host_A": 0.7, "guest_Bader_charge_e": -1.54, "guest_Hirshfeld_moment_muB": 0.13, "segregation_energy_eV": -2.65}}, {"form": "interstitial, 0.2 Å from the plane", "such_places_per_nm2": 1.14, "r²SCAN": {"nearest_site_of_the_clean_cell_A": 1.18, "guest_to_neighbours_A": {"O": [1.38]}, "guest_Voronoi_volume_A3": 11.3, "largest_move_of_the_host_A": 1.15, "guest_Bader_charge_e": -0.25, "guest_Hirshfeld_moment_muB": 0.0, "segregation_energy_eV": -2.38}}, {"form": "interstitial, on the plane", "such_places_per_nm2": 1.14, "r²SCAN": {"nearest_site_of_the_clean_cell_A": 1.07, "guest_to_neighbours_A": {"O": [1.32]}, "guest_Voronoi_volume_A3": 13.1, "largest_move_of_the_host_A": 1.17, "guest_Bader_charge_e": -0.1, "guest_Hirshfeld_moment_muB": 0.0, "segregation_energy_eV": -2.37}}, {"form": "interstitial, 0.2 Å from the plane", "such_places_per_nm2": 1.14, "r²SCAN": {"nearest_site_of_the_clean_cell_A": 1.1, "guest_to_neighbours_A": {"O": [1.34]}, "guest_Voronoi_volume_A3": 14.1, "largest_move_of_the_host_A": 0.88, "guest_Bader_charge_e": -0.12, "guest_Hirshfeld_moment_muB": 0.0, "segregation_energy_eV": -2.35}}, {"form": "interstitial, 0.5 Å from the plane", "such_places_per_nm2": 1.14, "r²SCAN": {"nearest_site_of_the_clean_cell_A": 1.52, "guest_to_neighbours_A": {"O": [1.38]}, "guest_Voronoi_volume_A3": 14.0, "largest_move_of_the_host_A": 0.77, "guest_Bader_charge_e": -0.27, "guest_Hirshfeld_moment_muB": 0.0, "segregation_energy_eV": -2.24}}], "lowest_form": {"segregation_energy_eV": {"r²SCAN": -3.02, "PBEsol": -2.99, "RPBE": -2.56}, "agreement": "The methods agree on the sign. In r²SCAN, PBEsol and RPBE the interface binds the guest. They span 0.46 eV, or 15% of the largest."}, "cohesion": {"method": "The cell is parted between its two materials by 13 Å of vacuum, with a dipole correction, and relaxed. The change in the work of separation is the guest's energy on the faces less that in its lowest form at the interface (Rice and Wang's measure), so a positive one strengthens it and a negative one embrittles it. This is ideal brittle parting, with no plasticity, and it matters only as far as the guest gathers there. r²SCAN relaxed 6 of the potential's forms on the faces. The two materials stay joined at the cell's second interface.", "lab_check": "This sort missed its lab check, of the sign of a guest's effect on adhesion. With the guest in the lowest form that counted on either face, r²SCAN (in some cases r²SCAN+rVV10) had the right sign in 12 of 13 cases where it lowers a measured adhesion, and in 6 of 11 where it raises one (3 of 11 before we found values on oxides' faces unsound, and stopped counting them). With the guest kept on the wire's face those were 9 of 13 and 9 of 11. Most of the measurements are loose, and a bare face can be far more reactive than a real one.", "doubts": ["The bare oxygen-rich face is far more reactive than a real one, and the lowest way of pairing its oxygens wasn't searched for.", "Some of these results are doubtful; see the notes after them."], "with_the_guest_on_the_face_of_the_wire": {"form": "added, 0.5 Å beneath the outermost plane of the face of NiSi2, though open to the vacuum", "r²SCAN": {"guest_to_neighbours_A": {"Si": [2.01, 2.1, 2.19, 2.28], "Ni": [2.02, 2.12]}, "largest_move_of_the_host_A": 1.22, "guest_Bader_charge_e": -1.14, "guest_Hirshfeld_moment_muB": 0.0, "change_in_work_function_eV": -0.1, "segregation_energy_eV": -3.78}, "PBEsol": {"guest_Hirshfeld_moment_muB": 0.0}, "RPBE": {"guest_Hirshfeld_moment_muB": 0.0}, "change_in_work_of_separation_eV_per_guest": {"r²SCAN": -0.77, "PBEsol": -0.42, "RPBE": -0.59}, "at_this_coverage": {"r²SCAN": {"J_m2": -0.14, "percent_of_the_clean_work": -2.5}}, "agreement": "The methods agree on the sign. In r²SCAN, PBEsol and RPBE it lowers the work of this parting, which may not be the easiest. They span 0.35 eV, or 45% of the largest."}, "with_the_guest_on_the_face_of_the_other_material": "No value is given. That parting may be the easier one.", "notes_on_the_results": {"doubts": ["A form that counts on the faces moves three or more of the host's atoms by over 0.6 Å in this narrow cell, so its energy may depend on the coverage. ", "The clean NiSi2 parts more easily within itself, so this isn't where the joint would break, and its own atoms may also gain by staying on the other face."]}}, "structure": {"about": "The lowest form at the interface, relaxed in r²SCAN, in Å, from the guest outwards. The interface is normal to z.", "cell": [[9.52, 3.298, 0.0], [-7.616, 6.596, 0.0], [-0.195, -0.336, 27.53]], "atoms": "B 0.00 0.00 0.00; O 0.80 -0.06 1.14; Si -1.19 -1.46 -0.99; Si -1.07 1.86 0.11; Si 0.75 1.56 -1.37; Ni 0.76 -0.61 -2.04; Si 1.18 -0.81 2.51; O -1.44 1.98 1.69; Si -1.18 0.45 -2.86; Si 2.67 -1.73 -1.26; O -0.16 -1.28 3.25; O 2.01 -2.14 2.13; Si -3.06 1.49 -1.31; Ni -1.25 2.70 -2.18; Ni -3.07 -0.63 -2.16; Ni 0.42 3.73 -0.67; Si 2.64 0.54 -2.75; Si 0.57 -2.87 -2.73; O 2.09 0.11 3.50; Si 3.01 -2.63 0.95; Ni -1.17 -3.75 -1.48; O -3.81 -0.99 1.66; Ni 2.50 2.78 -2.14; Si 0.68 -0.63 -4.33; Si -1.53 -4.27 0.68; Si -2.37 2.93 2.61; O -2.67 -3.42 1.51; O 3.09 2.99 1.79; Si -3.46 -2.36 2.46; Si -1.15 -1.72 4.41; O -0.36 -4.59 1.78; Si 4.48 1.69 -1.28; Si -2.96 -2.84 -2.82; O -2.61 -2.00 3.77; Ni 4.53 -0.54 -2.07; Si 0.65 4.05 -2.96; O 1.26 3.41 3.57; Si -5.10 -0.44 0.81; O -3.44 1.98 3.38; Si -4.94 1.83 0.12; Si -1.24 2.63 -4.42; Ni -1.25 0.41 -5.18; O -1.40 3.71 3.63; O -0.20 1.88 5.09; O 4.51 -2.59 1.63; Si 3.57 0.29 4.14; Si -3.18 -0.64 -4.41; O 4.63 0.34 2.92; Si -0.06 3.37 4.49; O -1.25 -0.54 5.50; Si 2.53 2.69 -4.39; Ni 2.57 0.48 -5.12; Si -5.02 0.43 -2.85; Ni -1.26 -3.87 -4.13; Ni 0.76 -2.76 -5.13; Si 4.46 -2.78 -2.79; O -0.62 -3.09 5.11; Ni -4.98 2.63 -2.15; Si 0.65 1.52 -5.90; Si -1.25 -1.87 -5.80; Si 4.48 -0.62 -4.34; Si -0.72 0.81 6.19; O 3.59 1.62 5.07; Ni 0.63 3.69 -5.23; O 4.01 -0.99 5.02; Si 2.60 -1.71 -5.87; Si 6.30 -1.66 -1.34; Si -4.76 1.90 4.34; Ni -3.26 -2.78 -5.21; O 2.82 -3.34 5.19; Si -3.16 1.56 -5.87; O -4.72 0.65 5.35; Si -6.88 1.60 -1.25; O 0.53 0.46 7.16; Si -5.04 2.68 -4.38; O -6.08 1.71 3.44; O 0.08 4.47 5.65; Ni -5.11 0.50 -5.17; Si 3.50 -2.14 6.02; Ni 4.50 -2.82 -5.14; O -1.98 1.44 6.98; O 2.32 -1.53 6.92; Si 4.42 1.60 -5.91; Si -1.22 -4.06 6.26; Si -1.27 0.41 -7.46; Si -7.19 0.87 2.64; Si 2.53 0.46 -7.44; Si 0.62 -2.84 -7.43; Si 1.47 -0.62 7.92; O -2.39 -3.27 7.00; O -4.06 -1.22 6.93; Si -5.33 -0.62 6.14; Ni 0.63 1.55 -8.21; Si 0.61 3.76 -7.49; Ni -1.29 -1.78 -8.23; O -0.04 -4.46 7.29; Si -3.20 -2.84 -7.47; Si -2.56 2.66 7.86; Ni 2.53 -1.74 -8.21; Si -3.20 -2.19 7.87; O 4.79 -2.65 6.88; Si 6.43 -1.66 -5.84; O 0.50 -1.67 8.70; Ni -3.18 1.55 -8.19; Si 0.61 -0.65 -8.98; Si -5.12 0.47 -7.46; O -2.15 -1.30 8.73; Si 4.45 -2.83 -7.44; O 2.53 0.22 8.82; Si -7.07 1.64 -5.82; Si -1.28 2.64 -8.97; Ni 4.41 1.57 -8.24; Si -3.20 -0.65 -8.97; O -1.51 2.88 9.06; O -4.03 2.36 8.46; O 0.99 3.58 8.96; O -6.50 -0.21 7.20; Si 2.51 2.65 -9.02; Si -0.79 -1.31 9.63; Si -1.30 -3.96 -9.02; Si 4.42 -0.64 -9.01; O 5.26 0.25 8.72; O -0.38 0.13 10.23; Si 3.94 0.15 9.62; Si -0.26 3.35 9.96; Ni 6.32 -1.74 -8.25; Si -5.08 2.66 -8.96; Si 0.59 1.54 -10.55; Si -1.32 -1.77 -10.58; Ni -7.01 1.56 -8.24; Si -7.22 0.86 8.19; Si 2.50 -1.75 -10.55; Si -3.20 1.54 -10.53; O -1.08 -2.35 10.84; Si -4.90 2.13 9.80; O 3.99 -1.27 10.40; O 2.28 -3.12 10.60; Ni 0.58 -0.64 -11.27; O -6.22 1.34 9.36; O 0.21 2.34 11.19; O 3.99 1.36 10.69; O -3.97 1.19 10.75; Si 4.39 1.54 -10.58; Ni -1.31 2.64 -11.26; Si 0.13 0.72 11.69; Ni -3.22 -0.65 -11.28; Ni 2.49 2.60 -11.35; Si 3.03 -1.98 11.55; Ni -1.31 -3.99 -11.35; Ni 4.37 -0.65 -11.31; Si -1.32 0.45 -12.13; Si 0.63 -2.83 -12.02; Si 6.29 -1.75 -10.59; Si 2.44 0.39 -12.26; Ni -5.09 2.64 -11.26; Si -1.55 -2.14 12.41; Si 0.57 3.68 -12.14; Si -7.01 1.52 -10.58; Si -3.50 1.22 12.34; O 6.80 -1.95 10.78; Si 4.11 1.21 12.33; Ni 2.15 -0.07 12.92; Si -5.13 0.44 -12.06; Si 4.41 -2.85 -12.14; Ni -1.58 0.13 13.16; Ni 0.36 3.36 13.16; Si 6.28 0.45 -12.09; Si 0.50 -0.71 -13.69; Ni 0.31 -3.25 13.33; Si 6.12 -1.97 12.31; Si -1.34 2.62 -13.67; Si 2.22 2.15 13.76; Ni 4.24 -3.15 13.13; Si -3.27 -0.64 -13.76; Ni -5.40 0.06 13.27; Si -1.41 -3.99 -13.74; Si 4.31 -0.63 -13.71; Ni 6.02 0.14 13.22; Si -7.22 1.21 12.55; Si -5.11 2.66 -13.70"}, "notes_on_the_results": {"doubts": ["A form that counts at the interface moves three or more of the host's atoms by over 0.6 Å in this narrow cell, so its energy may depend on the coverage. "]}, "run_times": ["relaxations with the learned potential PET-MAD, which propose the guest's sites, 4 runs (96 to 179 atoms): 230 to 2,952 s each on 16 vCPUs (AMD EPYC).", "r²SCAN relaxation, 28 runs (96 to 180 atoms): 79 to 2,152 s each on 8 vCPUs (AMD EPYC, AMD EPYC 9755, Intel Xeon).", "r²SCAN single point, with a search for lower electronic states, in the DFT code, 3 runs (96 to 97 atoms): 356 to 524 s each on 8 vCPUs (AMD EPYC).", "PBEsol stresses of the perfect crystal, for its lattice, in the DFT code (3 atoms): 6 s on 16 vCPUs (AMD EPYC).", "PBEsol single point, with a search for lower electronic states, in the DFT code, 2 runs (96 to 97 atoms): 178 to 288 s each on 8 vCPUs (AMD EPYC, Intel Xeon).", "RPBE stresses of the perfect crystal, for its lattice, in the DFT code (3 atoms): 6 s on 16 vCPUs (AMD EPYC).", "RPBE single point, with a search for lower electronic states, in the DFT code, 2 runs (96 to 97 atoms): 262 to 368 s each on 8 vCPUs (AMD EPYC, Intel Xeon).", "r²SCAN single point, with a search for lower electronic states, in the DFT code, 7 runs (179 to 180 atoms): 685 to 3,480 s each on 16 vCPUs (AMD EPYC, AMD EPYC 9755, Intel Xeon, Intel Xeon Platinum 8488C).", "r²SCAN single point, with a search for lower electronic states, in the DFT code, 3 runs (180 atoms): 61 to 65 s each on one H100.", "PBEsol single point, with a search for lower electronic states, in the DFT code, 3 runs (180 atoms): 24 to 40 s each on one H100.", "PBEsol single point, with a search for lower electronic states, in the DFT code, 2 runs (179 atoms): 385 to 404 s each on 16 vCPUs (AMD EPYC).", "RPBE single point, with a search for lower electronic states, in the DFT code, 3 runs (180 atoms): 29 to 33 s each on one H100.", "RPBE single point, with a search for lower electronic states, in the DFT code, 2 runs (179 atoms): 394 to 550 s each on 16 vCPUs (Intel Xeon).", "r²SCAN relaxation, 7 runs (179 to 180 atoms): 273 to 1,059 s each on 16 vCPUs (AMD EPYC, Intel Xeon).", "r²SCAN relaxation, 7 runs (179 to 180 atoms): 16 to 24 s each on one H100."]}